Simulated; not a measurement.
{"formula": "Ti2VC2", "space_group": "C2/m", "property": "orbital make-up of the electronic states", "method": {"name": "r²SCAN, with Löwdin's projections of the states", "program": "our DFT code", "known_error": "In our tests on 61 crystals, our DFT code and VASP agreed within 0.05 eV on a centre and 1 point on a share nine times in ten, but another choice of orbitals often changes a share by 10 to 60% of itself, and typically moves a centre by 0.1 eV, or by 0.3 for an early metal's d and 0.7 for a metal's p."}, "notes": ["Our DFT code projects the states on free atoms' orbitals, made orthogonal by Löwdin's method, and our own script averages over energy, so counts and shares are approximate.", "A shell's centre is the mean energy of the middle 80% of its filled states, over all its element's atoms, and its marks are the means around their 10% and 90% points. Its count includes its share of the bonds, so a formally empty shell has one too.", "Energies are from the Fermi level, and states are counted down to −17 eV. A shell may have gaps between its marks, so its centre is a mean and needn't be a level. Weight in a distant band can pull a mark far out, and the centre too.", "Densities of states are of both spins, and are converged to about 5%, except beside narrow peaks and in dips. Those at the Fermi level are averaged over about 0.1 eV, so beside a steep edge they take in its tail.", "The rest of the states lies in shells that aren't named, such as most elements' outer s, or in no orbital, as between the atoms. Most metals' empty p shells aren't projected on, so their neighbours' counts and shares take in part of that weight.", "The remaining notes are on the crystal's structure and ground state.", "r²SCAN can give a metal moments that are too large, or that the real one lacks, and can choose the wrong order."], "structure": {"cell": {"a": 9.592, "b": 4.34, "c": 5.967, "beta": 111.72}, "sites": [["Ti", "4i", 0.0139, 0, 0.2474], ["Ti", "4i", 0.3329, 0, 0.9169], ["V", "4i", 0.3473, 0, 0.4033], ["C", "4i", 0.1699, 0, 0.0881], ["C", "4i", 0.4958, 0, 0.7401]], "relaxed_in": "r²SCAN", "starting_structure": "a calculated one from the Alexandria database"}, "values": {"filled_shells": {"Ti 3d": {"electrons_per_atom": 2.8, "centre_eV": -2.59, "lower_mark_eV": null, "upper_mark_eV": -0.5}, "V 3d": {"electrons_per_atom": 3.8, "centre_eV": -2.09, "lower_mark_eV": -5.7, "upper_mark_eV": -0.3}, "C 2p": {"electrons_per_atom": 3.4, "centre_eV": -3.54, "lower_mark_eV": -5.2, "upper_mark_eV": -2.1}}, "states_at_the_fermi_level_per_eV_per_atom": 0.37, "mean_states_per_eV_per_atom_in_ranges_from_the_fermi_level": {"−1.5 to 0 eV": 0.57, "−0.3 to 0 eV": 0.48, "0 to 0.3 eV": 0.32, "0 to 1.5 eV": 0.53}, "shares_at_the_fermi_level_percent": {"Ti 3d": 50, "V 3d": 40, "C 2p": 6, "the rest": 4}, "states_at_the_fermi_level_per_eV_per_atom_of_its_element": {"Ti 3d": 0.46, "V 3d": 0.73, "C 2p": 0.052}}, "ground_state": {"method": "r²SCAN", "program": "our DFT code", "energy_above_hull_meV_per_atom": 73, "magnetic_order": "antiferromagnetic"}, "notes_on_the_results": {"notes": ["Part of Ti 3d lies far down, among the s bands, which pull its lower mark down to −7.3 eV, so that isn't given as a value.", "Within 1.5 eV of the Fermi level the density of states, per eV and atom and averaged over about 0.1 eV, is highest (0.73) at −0.90 eV. It stays above half of that from −1.78 to +0.03 eV, which reaches beyond those 1.5 eV. Within 1.5 eV of the Fermi level it is lowest (0.30) at +0.15 eV."]}, "run_times": {"this_property": ["Our DFT code, r²SCAN single point with density of states (20 atoms, 9×9×9 k-mesh, 17×17×17 k-mesh for the density of states, spin-polarised): 4.3 min on 16 vCPUs (AMD EPYC)."]}}